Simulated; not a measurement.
{"formula": "Ca2Zn2Sb3", "space_group": "C2/m", "property": "relaxed structure and formation energy", "method": {"name": "r²SCAN+rVV10", "program": "dft"}, "notes": ["A learned potential took the relaxation's first steps, and DFT finished it. No distortion of lower symmetry was looked for, except any that an order of spins or orbitals brings, so the crystal may be unstable against one.", "The values with spin–orbit coupling rest on a further run, with no atom moved. All the others leave it out.", "The hull is built from a list of measured and predicted phases of these elements, in the same method. Most of those were relaxed by a learned potential and then loosely by DFT, which in a few left the potential's cell as it was.", "A label such as Ca1 counts that element's sites, in the structure's order.", "The formation energy is relative to fcc Ca, hcp Zn and rhombohedral Sb.", "Our list of phases has no other structure of this formula, so none was compared.", "Its two gaps alone don't show whether spin–orbit coupling has inverted the bands."], "caution": "Some of these results are doubtful; see the notes after them.", "structure": {"cell": {"a": 16.539, "b": 4.464, "c": 12.219, "beta": 126.15}, "sites": [["Ca", "4i", 0.0983, 0, 0.4435], ["Ca", "4i", 0.2382, 0, 0.8381], ["Zn", "4i", 0.0923, 0, 0.1608], ["Zn", "4i", 0.4581, 0, 0.1894], ["Sb", "4i", 0.1158, 0, 0.9627], ["Sb", "4i", 0.3396, 0, 0.6849], ["Sb", "4i", 0.4098, 0, 0.3672]], "relaxed_in": "r²SCAN+rVV10", "before_relaxation": {"source": "a calculated one from the Alexandria database", "space_group": "C2/m", "cell": {"a": 16.692, "b": 4.533, "c": 12.347, "beta": 126.33}, "sites": [["Ca", "4i", 0.0952, 0, 0.44], ["Ca", "4i", 0.2387, 0, 0.8384], ["Zn", "4i", 0.0936, 0, 0.1627], ["Zn", "4i", 0.4568, 0, 0.1906], ["Sb", "4i", 0.116, 0, 0.9624], ["Sb", "4i", 0.3381, 0, 0.682], ["Sb", "4i", 0.4074, 0, 0.3679]]}}, "values": {"formation_energy_eV_per_atom": -0.714, "energy_above_hull_meV_per_atom": 8, "cohesive_energy_eV_per_atom": 3.03, "band_gap_eV": 0.22, "gap_is_direct": false, "least_direct_gap_eV": 0.24, "density_g_per_cm3": 5.25, "volume_Å3_per_atom": 26.02, "magnetic_order": "none", "formation_energy_with_spin_orbit_eV_per_atom": -0.714, "band_gap_with_spin_orbit_eV": 0.14, "least_direct_gap_with_spin_orbit_eV": 0.2, "dimensions_of_bonding": 3, "is_polar": false, "nearest_neighbours_Å": {"Zn–Sb": 2.67, "Ca–Sb": 3.13}, "neighbours": {"Ca1": "7 Sb at 3.23 to 3.48 Å and 3 Zn (2 at 3.39 and 1 at 3.40 Å) [1 more Sb at 4.05 Å]", "Ca2": "6 Sb (2 at 3.13 and 4 at 3.17 Å) and 3 Zn (2 at 3.58 and 1 at 3.64 Å)", "Zn1": "4 Sb (1 at 2.67, 2 at 2.70 and 1 at 2.83 Å), 3 Zn (1 at 3.26 and 2 at 3.31 Å) and 3 Ca (1 at 3.40 and 2 at 3.58 Å)", "Zn2": "4 Sb (2 at 2.69, 1 at 2.72 and 1 at 2.74 Å), 2 Zn at 3.31 Å and 3 Ca (2 at 3.39 and 1 at 3.64 Å)", "Sb1": "4 Zn (1 at 2.67, 2 at 2.69 and 1 at 2.83 Å) and 3 Ca (2 at 3.13 and 1 at 3.17 Å)", "Sb2": "3 Zn (2 at 2.70 and 1 at 2.74 Å) and 4 Ca (1 at 3.17, 2 at 3.23 and 1 at 3.28 Å)", "Sb3": "1 Zn at 2.72 Å, 1 Sb at 2.83 Å and 6 Ca (2 at 3.17, 2 at 3.27 and 2 at 3.48 Å)"}, "shortest_distances_of_other_pairs_Å": {"Ca–Ca": 3.93}, "lowest_mixture_of_other_formulas": [{"formula": "Ca11Zn6Sb12", "space_group": "C2/m", "share_of_atoms": 0.518, "formation_energy_eV_per_atom": -0.919, "structure_is_by_analogy": true}, {"formula": "CaZn2Sb2", "space_group": "P-3m1", "share_of_atoms": 0.446, "formation_energy_eV_per_atom": -0.552, "structure_is_from": "the Materials Project"}, {"formula": "Sb", "share_of_atoms": 0.036}], "energy_above_that_mixture_meV_per_atom": 8}, "notes_on_the_results": {"notes": ["With a gap as narrow as this crystal's, r²SCAN+rVV10 can put the wrong valley lowest, as it does in Ge.", "The relaxed crystal is itself among the listed phases, one from Alexandria.", "No moments survive from a start with parallel spins.", "The band gap is indirect, from a point near k = (0.38, 0, 0.15) to a point near k = (0.56, 0, 0.01). At their nearest, the two edges' k-points lie 0.08 Å⁻¹ apart. The least direct gap lies at a point near k = (0.46, 0, 0.08). Here k is in the reciprocal axes of the conventional cell.", "In r²SCAN+rVV10, a gap as narrow as this crystal's is often half the real one, or less."], "on_the_method": {"known_error": "On compounds with a large volume per atom in our tests, it missed measured formation enthalpies by 0.06 eV per atom and volumes by 1.7% on average. Its competing phases and elements may have used any of our builds. Put on one zero, their energies agreed within 0.13 meV per atom in nine of ten, but about one magnetic run in fifty ended in another state."}}, "run_times": {"relaxation_and_ground_state": ["The learned potential PET-MAD, first guess at the structure, which DFT may not use (14 atoms): 13 s on 4 vCPUs (AMD EPYC).", "r²SCAN+rVV10 single point, 3 runs (14 atoms): from 12 s (40 k-points, light settings) to 23 s (30 k-points, spin-polarised) on 4 vCPUs (AMD EPYC), summing to 48 s.", "r²SCAN+rVV10 single point, 3 runs (14 atoms): from 6 s (160 k-points) to 10 s (120 k-points) on 16 vCPUs (AMD EPYC), summing to 24 s.", "r²SCAN+rVV10 relaxation (14 atoms, 81 k-points, 6 steps): 15 s on 16 vCPUs (AMD EPYC).", "r²SCAN+rVV10 single point with band energies, 5 runs (14 atoms, 81 k-points): from 9 s (bands at 10 k-points) to 23 s (bands at 139 k-points) on 16 vCPUs (AMD EPYC), summing to 67 s.", "r²SCAN+rVV10+SOC single point with band energies, 2 runs (14 atoms, 40 k-points): 15 s (bands at 12 k-points) and 34 s (with a search for the band edges over many further k-points) on 16 vCPUs (AMD EPYC).", "Together these used 45 vCPU-minutes."]}}